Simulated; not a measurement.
{"film": "amorphous In–Ga–Zn oxide (In:Ga:Zn = 3:1:1)", "defect": "an oxygen vacancy", "method": "Plane-wave PAW DFT in VASP 6.6.1, with the potentials In_d, Ga_d_GW, Zn, O and H, at 450 eV, in a periodic amorphous cell of about 72 metal atoms, made self-consistent at the one k-point (¼, ¼, ¼). Each run begins with a rough one in PBEsol, which in a charged cell gives a BRMIX warning, as it starts from neutral atoms. Every run is a single point at a structure that r²SCAN relaxed in our DFT code, in a cell that a learned potential had quenched. A defect's structure is a minimum from a search about one site. It needn't be the lowest there, nor its charge the stable one. The cell has one defect for about 100 O, and a uniform background cancels any charge. Its O are matched to the perfect film's by the least movement, which also names any vacant site, and a distance from the defect is from the nearest of that site and its H. r²SCAN and LAK are meta-GGAs, and HSE06 is a screened hybrid. A shift is a core electron's binding energy, as XPS sees it, less its element's mean in the perfect cell. An initial-state shift has no hole, and is that of the depth of r²SCAN's 1s level, for the metals too. A shift with the hole comes from the cost in total energy of taking an electron from one atom's O 1s, In 3d, Ga 2p or Zn 2p shell and out of the cell, while the valence electrons relax, without spin, and the atoms and the other core electrons are held. That cost less the 1s level's depth is set against its mean over eight O, or two atoms of that metal, drawn at random from the perfect cell, and the difference is added to the initial-state shift. A defect's cell is aligned with the perfect one on the levels of the half of the atoms that lie furthest from the defect. The atoms described are any hydroxyl's O, the nearest metal to any H on metal and, where electrons are trapped, the nearby metal or pair of metals whose spheres gain most s electrons in r²SCAN. Beside an H, those must also match the metals that hold the electrons in our DFT code. If that leaves no O or no metal, the most changed one is added, which is that within 4 Å whose 1s level the defect moves most, up or down. In, Ga and Zn count as bonded to O within 2.65, 2.35 and 2.5 Å, and to H within 2.45, 2.2 and 2.25, and H to O within 1.3.", "film's_making": "The film is modelled by 8 cubic, periodic and stoichiometric cells of 168 atoms, with no surface and no hydrogen of their own. A learned potential cooled each from a melt, at 10 K/ps from 1,900 to 700 K, at no pressure. r²SCAN relaxed the cells to zero pressure, though a cube keeps a shear stress of about 1 GPa, and aged them: it put a vacancy (neutral, and +2) or a proton at each O, or a hydride beside each metal atom, relaxed, undid that and relaxed again, and kept any form that was over 0.04 eV lower with no O–O or metal–metal bond. A wider search can still find lower ones. A sputtered or ALD film isn't made so, and its structure may differ.", "known_errors": "An initial-state shift can have the wrong sign beside a defect: in our first 450 or so defects, r²SCAN's hole added 0.4 to 1.0 eV at a hydroxyl, and took 0.3 to 1.0 eV from a metal with trapped electrons, 0.2 ± 0.1 from a hydride's metal and 0.1 ± 0.2 from an O beside a vacancy. Beside a charged defect that was alone, with no free carriers, the shifts would be roughly 0.2 eV higher for each positive charge and lower for each negative one, which can be 100% of them, and that isn't added. The few drawn atoms leave the zero of the shifts with a hole unsure by about 0.04 eV, or 8% of a shift of 0.5 eV. In five defects' cells, a cutoff of 600 eV or four k-points moved r²SCAN's shifts by at most 0.01 eV, or 2% of their mean size. Between gases, such shifts were within about 5% of those of PySCF with all electrons, though each metal had only two or three gases. No larger cell was tried, and no second code has repeated a film.", "lab_check": "Against hydroxyls' measured O 1s shifts in eight crystalline hydroxides and oxyhydroxides, r²SCAN's were 14% (0.16 eV) off on average, mostly too small, which passes our bar of 25%. LAK's and HSE06's were 12% off. In amorphous InGaZnO₄, ZnGa₂O₄ and ZnAl₂O₄, seven separations of O 1s from a metal's line, less the same in that metal's own oxide, were 92% (0.23 eV) off in r²SCAN, which misses that bar, though the sources themselves scatter by 0.1 to 0.3 eV. The shifts of metal–metal bonds in GaSe and InSe had the right sign and were 33% too small, but are too few for a test. No shift at a vacancy or a hydride was checked.", "series": "XPS shifts: oxygen vacancies in amorphous In–Ga–Zn oxide (In:Ga:Zn = 3:1:1)", "cell": {"name": "cell 4, site 93", "atoms_with_no_defect": "In42 Ga14 Zn14 O98", "side_Å": 13.01, "film's_density_g/cm³": 6.27}, "charge": "+2", "metals_about_the_vacant_site_in_the_perfect_film": "In3", "atoms_within_4_Å_of_the_defect_or_described_below,_by_their_numbers_in_this_cell,_xyz_in_Å": "the vacant site: 0.00 0.00 0.00; O 70: 1.81 -0.25 0.13; In 32: -1.13 -0.97 1.48; In 41: 1.04 -1.10 -1.58; O 132: -2.04 0.78 0.60; In 16: -0.87 2.08 -0.57; O 106: 0.92 1.51 -1.65; O 108: 0.48 -2.20 1.65; O 100: -0.67 -1.16 -2.78; In 3: 2.65 1.69 -0.43; O 87: -0.40 2.70 1.74; In 25: 2.39 -1.29 1.83; O 139: -0.99 0.22 3.19; O 140: -2.24 1.46 -2.08; Zn 63: 1.11 1.79 2.78; O 123: -2.93 -1.89 1.52; O 107: 1.20 -3.23 -1.63; In 24: -2.23 1.86 2.58; O 127: 2.62 2.49 1.46", "atoms": [{"line": "O 1s of atom 132", "is": "the most changed O within 4 Å", "neighbours_(and_how_many_O_each_metal_has)": "In at 2.10 Å (5 O), In at 2.16 Å (4 O), In at 2.26 Å (6 O), In at 2.45 Å (6 O)", "from_the_defect_Å": 2.27, "in_the_perfect_film": "In at 2.09 Å (6 O), In at 2.14 Å (6 O), In at 2.18 Å (6 O), In at 2.48 Å (5 O)", "moved_from_there_Å": 0.45, "initial-state_shift_in_r²SCAN_eV": 0.6, "of_which_the_change_from_the_perfect_film_eV": 1.09, "shift_with_the_hole_eV": {"r²SCAN": 0.22, "LAK": 0.21, "HSE06": 0.27}}, {"line": "In 3d of atom 32", "is": "the most changed metal within 4 Å", "neighbours": "O at 2.02, 2.03, 2.09 and 2.16 Å; nearest metal In at 3.23 Å", "from_the_defect_Å": 2.1, "in_the_perfect_film": "O at 2.02, 2.03, 2.10, 2.11 and 2.48 Å; nearest metal In at 3.28 Å", "moved_from_there_Å": 0.09, "initial-state_shift_in_r²SCAN_eV": 0.51, "of_which_the_change_from_the_perfect_film_eV": 0.83, "shift_with_the_hole_eV": {"r²SCAN": 0.42, "LAK": 0.37, "HSE06": 0.49}}], "other_atoms_within_4_Å": {"columns": "the atom (and its neighbours), its distance from the defect in Å, its initial-state shift in r²SCAN, and the change in that from the perfect film, in eV", "rows": ["O 70 (In3, was In3Zn) 1.83 0.24 0.44", "In 41 (5 O, was 6 O) 2.19 0.48 0.68", "In 16 (5 O, was 6 O) 2.33 0.45 0.57", "O 106 (In3Ga) 2.42 0.72 0.69", "O 108 (In2Zn) 2.79 0.14 0.56", "O 100 (In3) 3.08 -0.01 0.38", "In 3 (5 O) 3.17 0.03 -0.06", "O 87 (In3Zn) 3.23 0.33 0.34", "In 25 (5 O) 3.28 -0.07 0.15", "O 139 (In2Ga) 3.35 0.35 0.23", "O 140 (In3) 3.39 -0.05 0.23", "Zn 63 (4 O) 3.49 0.12 0.07", "O 123 (In3) 3.80 -0.05 -0.01", "O 107 (In2Zn2) 3.81 -0.09 0.17", "In 24 (6 O) 3.89 0.26 0.42", "O 127 (In2Zn2) 3.89 0.21 0.07"]}, "initial-state_shifts_in_r²SCAN_of_the_cell's_97_O": {"mean_change_from_the_perfect_film_of_the_11_within_4_Å_eV": 0.38, "greatest_eV": {"here": 0.84, "at_the_same_sites_in_the_perfect_film": 0.81}, "number_over_+0.8_eV": {"here": 2, "at_the_same_sites_in_the_perfect_film": 1}}, "rough_addition_to_the_shifts_beside_the_defect_if_it_were_alone,_with_no_background_or_free_carriers,_as_a_point_charge_in_the_film's_calculated_static_permittivity_eV": 0.37, "mean_seconds_for_one_hole_on_16_vCPUs,_with_the_last_two_starting_from_r²SCAN's_orbitals": {"the start in PBEsol": 248, "r²SCAN": 475, "LAK": 642, "HSE06": 2740}, "run_times": ["r²SCAN ground state, with core levels and field gradients, in VASP, 2 runs (167 to 168 atoms): 842 to 1,040 s each on 16 vCPUs (AMD EPYC, Intel Xeon).", "single points with a core hole in r²SCAN, then LAK, then HSE06, in VASP, 2 runs (167 atoms): 2,652 to 5,562 s each on 16 vCPUs (AMD EPYC, Intel Xeon).", "LAK ground state, with core levels and field gradients, in VASP (167 atoms): 1,136 s on 16 vCPUs (Intel Xeon).", "HSE06 ground state, with core levels and field gradients, in VASP (167 atoms): 3,276 s on 16 vCPUs (AMD EPYC)."]}